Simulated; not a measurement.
{"formula": "Ca(BF4)2", "space_group": "C2/c", "property": "spin–orbit splittings at the band edges", "method": {"name": "r²SCAN with spin–orbit coupling", "program": "dft", "known_error": "In our tests on 11 semiconductors with no atom heavier than tellurium, r²SCAN's split-off energies were typically 5% under the measured ones (in Carrier and Wei, arXiv:cond-mat/0403409), while its gaps are usually too narrow, and its spin splittings have had only one test against measurement (Sakano et al., arXiv:1205.3005)."}, "notes": ["The bands, and so the gap, were made self-consistent with spin–orbit coupling, with no atom moved.", "The crystal has an inversion, which with time reversal keeps every level twofold, so no band's spins are split.", "Coordinates of k are in the reciprocal axes of the conventional cell.", "The remaining notes are on the crystal's structure and ground state.", "The gap of a halide in r²SCAN is typically 25 to 35% too narrow, by our tests."], "caution": "The crystal's structure or ground state is in some doubt; see the notes after the results.", "structure": {"cell": {"a": 11.176, "b": 7.269, "c": 10.229, "beta": 125.52}, "sites": [["Ca", "4e", 0, 0.144, 0.25], ["B", "8f", 0.1959, 0.0769, 0.6029], ["F", "8f", 0.1171, 0.2389, 0.5256], ["F", "8f", 0.145, 0.003, 0.1864], ["F", "8f", 0.1712, 0.0408, 0.981], ["F", "8f", 0.1545, 0.3829, 0.2894]], "relaxed_in": "r²SCAN", "starting_structure": "a calculated one from the Alexandria database"}, "values": {"r²SCAN_gap_without_the_coupling_eV": 9.41, "r²SCAN_gap_with_the_coupling_eV": 9.41, "valence_top_at": "near k = (0.21, 0.01, 0.1)", "conduction_bottom_at": "Γ", "valence_spin_splitting_meV": 0, "valence_spin_splitting_coefficient_α_eV_Å": 0, "conduction_spin_splitting_meV": 0, "conduction_spin_splitting_coefficient_α_eV_Å": 0}, "ground_state": {"method": "r²SCAN", "program": "dft", "energy_above_hull_meV_per_atom": 34, "magnetic_order": "none"}, "notes_on_the_results": {"notes": ["Without the coupling, neither edge is a threefold level that lies clear of the other bands, so no split-off energy is given.", "The remaining notes are on the crystal's structure and ground state.", "The crystal's relaxation moved far from the starting structure.", "The crystal lies 34 meV per atom above another structure of this formula, in space group Pbca."]}, "run_times": {"this_property": ["r²SCAN+SOC single point with band energies (22 atoms, 36 k-points, with a search for the band edges over many further k-points): 21 s on 16 vCPUs (AMD EPYC)."]}}